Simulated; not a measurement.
{"conductor": "NbAs (TaAs type)", "space_group": "I4_1md (109)", "shape": "a free-standing (112) film whose faces are the two unlike sides of one cut, with the upper ending in Nb", "atoms_in_the_bare_cut's_repeat": "Nb10As10", "cover_on_the_upper_face": "Cl", "nominal_thickness_nm_at_r²SCAN's_lattice": 1.13, "series": ["The (112) films of NbAs (TaAs type) whose faces are the two unlike sides of one cut, with the upper ending in Nb, with Cl on the upper face", "Covers on the 1.13 nm (112) film of NbAs (TaAs type) whose faces are the two unlike sides of one cut, with the upper ending in Nb"], "about": "The ballistic conductance counts the channels that are open along the current, with the atoms at rest. It's the most that this perfect periodic structure could pass, with ideal contacts, and isn't a resistivity: a real line conducts far less once it's longer than a mean free path, and roughness can scatter its surface's states most.", "method": "Plane-wave PAW DFT in VASP, in r²SCAN, PBEsol and RPBE, at 450 eV, with the datasets Cl, As and Nb_pv, about 13 Å of vacuum and no dipole correction. The structure is r²SCAN's, and in PBEsol and RPBE it's scaled evenly to that method's own bulk volume, without being relaxed again. The self-consistent run, which gives the work function, has a Gaussian smearing of 0.06 eV, and k-points that span 60 Å or more. In its fixed potential we took the bands and their slopes at 216 k-points in r²SCAN. Our own script then continued each level linearly across its cell of that mesh, found the chemical potential at 300 K, and averaged the number of open channels over the electrons' energies. The bulk's values are calculated likewise, along the same direction, with our tests' finer mesh and shorter step, which may still leave them a few per cent too high. The nominal thickness is that of a layer that holds the conductor's atoms at the bulk's mean volume for an atom. The adsorption energy is over the bare film and half of a molecule of Cl2, at 0 K and with no zero-point energy, so a negative one binds. 1 fΩ m² is 10⁻¹⁵ Ω m², and one quantum is 77.5 µS.", "structure_found_by": "It's a flat cut through the crystal. It keeps r²SCAN's bulk lattice along its plane, in the shortest repeat. PBEsol relaxed all its atoms, both as cut and from a shaken start with no symmetry. The shaken one ended no lower, to within 7 meV, so r²SCAN then relaxed the other. Longer repeats and other packings weren't searched, so it needn't be the lowest form, and a real film might reconstruct or break up. One Cl atom in each repeat was then set on the upper face at 6 places in turn, and the whole film was shaken and relaxed in PBEsol. Those ended up to 0.50 eV apart, and r²SCAN relaxed the lowest, in any symmetry that it nearly had and that cost it no energy. Other coverages, other orders and starts beneath the face weren't tried. The cover has one atom in each repeat of the bare film, or 3.2 per nm². It's perfectly ordered, so it changes the bands but scatters nothing. Its atoms lie 4.9 Å apart, in rows that are 6.4 Å apart and run at 0° to [1-10] and 90° to [11-1]. r²SCAN's relaxation has 0.1 eV of smearing, and k-points that span 40 Å or more. With those it also tried a start with parallel moments and one with mixed signs. The cell is 0.084 eV lower with moments, so it was relaxed again with them, and the other methods start from those. Each method's final run also started from larger moments, whose state is taken, with no further relaxation, if it's over 3 meV lower. Another magnetic order may be lower still. The bare film, with which it's compared, is magnetic.", "tests": "Our sums gave free electrons' exact conductance within 1% in one, two and three dimensions, but they can miscount at a node or a small gap, usually upwards, unless the mesh there is very fine. Several metals' bulk conductances are within about 1% of those that a second code, our DFT code, gave by another method, and CoSi's and CuAl2's within 3%. A finer mesh moved most tested bulks' by at most about 1%. In seven films, of Cu, Ru, Mo, NiAl, MoP, CoSi and NbAs, a cutoff of 600 eV, 5 Å more vacuum, denser k-points or a finer mesh for the bands moved r²SCAN's conductance by at most 1.1%, its excess energy by 0.4% and its work function by 0.03 eV (0.7%). ", "lab_check": "The conductance hasn't been checked against measurements. The work functions missed our check, on 24 clean faces of ten elements, in films of 1.5 nm or more, against Derry, Kern and Worth's recommended values (as arXiv:1902.07811 quotes them). On average r²SCAN's were 0.28 eV (5.9%) off, PBEsol's 0.20 eV (4.2%) and RPBE's 0.41 eV (8.7%), mostly too low, where our mark was 5%. Their changes between faces were 38 to 43% off, against a mark of 35%, though about 89% had the right sign.", "doubts": ["Some of these results are doubtful; see the notes after them."], "results": {"r²SCAN": {"ballistic_conductance_along": {"[1-10]": {"in_quanta_of_2e2_over_h_per_nm_of_width": 0.79, "per_area_of_the_cross_section_per_fOhm_m2": 0.0541, "the_bulk's_per_fOhm_m2": 0.0521, "over_the_bulk's": 1.04, "over_the_bare_film's": 1.11, "quanta_with_the_chemical_potential_shifted_by_eV": {"-0.2": 1.71, "-0.1": 0.981, "+0.1": 1.65, "+0.2": 2.91}, "percent_in_the_up_spin": 90, "conductivity_over_the_bulk's_if_all_states_had_one_lifetime": 0.457}, "[11-1]": {"in_quanta_of_2e2_over_h_per_nm_of_width": 0.616, "per_area_of_the_cross_section_per_fOhm_m2": 0.0421, "the_bulk's_per_fOhm_m2": 0.0291, "over_the_bulk's": 1.45, "over_the_bare_film's": 0.581, "quanta_with_the_chemical_potential_shifted_by_eV": {"-0.2": 1.66, "-0.1": 0.748, "+0.1": 1.47, "+0.2": 2.84}, "percent_in_the_up_spin": 86, "conductivity_over_the_bulk's_if_all_states_had_one_lifetime": 0.683}}, "density_of_states_at_the_chemical_potential_per_eV_and_atom_of_the_conductor": 0.138, "the_bulk's_density_of_states": 0.0445, "mean_of_the_two_faces'_work_functions_eV": 4.59, "adsorption_energy_eV_per_atom": -3.28, "moments_in_the_atoms'_spheres_muB": {"least": -0.03, "most": 0.74, "sum": 2.42}}, "PBEsol": {"lengths_scaled_by": 0.9915, "ballistic_conductance_along": {"[1-10]": {"in_quanta_of_2e2_over_h_per_nm_of_width": 2.75, "per_area_of_the_cross_section_per_fOhm_m2": 0.19, "the_bulk's_per_fOhm_m2": 0.0565, "over_the_bulk's": 3.36, "over_the_bare_film's": 0.773, "quanta_with_the_chemical_potential_shifted_by_eV": {"-0.2": 1.92, "-0.1": 2.46, "+0.1": 3.02, "+0.2": 3.17}, "percent_in_the_up_spin": 52, "conductivity_over_the_bulk's_if_all_states_had_one_lifetime": 1.21}, "[11-1]": {"in_quanta_of_2e2_over_h_per_nm_of_width": 3.13, "per_area_of_the_cross_section_per_fOhm_m2": 0.216, "the_bulk's_per_fOhm_m2": 0.0316, "over_the_bulk's": 6.82, "over_the_bare_film's": 1.11, "quanta_with_the_chemical_potential_shifted_by_eV": {"-0.2": 1.83, "-0.1": 2.77, "+0.1": 2.79, "+0.2": 2.99}, "percent_in_the_up_spin": 55, "conductivity_over_the_bulk's_if_all_states_had_one_lifetime": 3.77}}, "density_of_states_at_the_chemical_potential_per_eV_and_atom_of_the_conductor": 0.62, "the_bulk's_density_of_states": 0.0483, "mean_of_the_two_faces'_work_functions_eV": 4.55, "adsorption_energy_eV_per_atom": -3.25, "moments_in_the_atoms'_spheres_muB": {"least": -0.01, "most": 0.22, "sum": 0.33}}, "RPBE": {"lengths_scaled_by": 1.0074, "ballistic_conductance_along": {"[1-10]": {"in_quanta_of_2e2_over_h_per_nm_of_width": 2.07, "per_area_of_the_cross_section_per_fOhm_m2": 0.141, "the_bulk's_per_fOhm_m2": 0.0556, "over_the_bulk's": 2.53, "over_the_bare_film's": 1.06, "quanta_with_the_chemical_potential_shifted_by_eV": {"-0.2": 1.82, "-0.1": 1.98, "+0.1": 2.53, "+0.2": 2.9}, "percent_in_the_up_spin": 61, "conductivity_over_the_bulk's_if_all_states_had_one_lifetime": 0.872}, "[11-1]": {"in_quanta_of_2e2_over_h_per_nm_of_width": 2.85, "per_area_of_the_cross_section_per_fOhm_m2": 0.194, "the_bulk's_per_fOhm_m2": 0.0312, "over_the_bulk's": 6.21, "over_the_bare_film's": 0.859, "quanta_with_the_chemical_potential_shifted_by_eV": {"-0.2": 1.75, "-0.1": 2.65, "+0.1": 2.32, "+0.2": 2.92}, "percent_in_the_up_spin": 52, "conductivity_over_the_bulk's_if_all_states_had_one_lifetime": 3.44}}, "density_of_states_at_the_chemical_potential_per_eV_and_atom_of_the_conductor": 0.587, "the_bulk's_density_of_states": 0.0529, "mean_of_the_two_faces'_work_functions_eV": 4.4, "adsorption_energy_eV_per_atom": -2.83, "moments_in_the_atoms'_spheres_muB": {"least": -0.01, "most": 0.46, "sum": 0.81}, "another_state_of_the_spins": {"from": "larger starting moments", "moments_muB": {"least": -0.02, "most": 0.48, "sum": 1.25}}}, "PBEsol+SOC": {"no_result": "It's magnetic in PBEsol, and we added spin–orbit coupling only where there are no moments."}}, "agreement_on_the_conductance_per_area": {"[1-10]": {"range_across_methods_as_percent_of_their_mean": 106, "it_is": "above the bulk's in every method"}, "[11-1]": {"range_across_methods_as_percent_of_their_mean": 115, "it_is": "above the bulk's in every method"}}, "inside_the_film": {"about": "In r²SCAN. The shares of the conductance along [1-10] weigh each state by its projections on the atoms' spheres, which favour d orbitals.", "layers": 10, "spacings_of_the_top_layers_in_the_bulk_and_here_A": [[0.372, 0.133], [1.893, 1.981], [0.372, 0.429]], "the_cover": {"atoms_per_nm2": 3.2, "height_over_the_conductor's_highest_atom_A": 1.88, "bonds_within_1.25_times_its_shortest_A": {"Nb": [2.56, 2.56]}, "percent_of_the_conductance": 1.0}, "percent_of_the_conductance_by_layer_from_the_top": [["Nb2", 33.1], ["As2", 4.3], ["Nb2", 10.3], ["As2", 1.1], ["Nb2", 8.4], ["As2", 1.2], ["Nb2", 15.3], ["As2", 1.6], ["Nb2", 22.0], ["As2", 1.5]]}, "structure_in_r²SCAN": {"repeat_A": [[4.9062, 0.0, 0.0], [0.0, 6.3826, 0.0]], "currents'_directions": {"[1-10]": [1.0, 0.0, 0.0], "[11-1]": [0.0, -1.0, 0.0]}, "atoms_A": [["As", 3.828, 0.35, 7.316], ["As", 2.383, 3.541, 7.318], ["Nb", 1.346, 5.851, 7.921], ["Nb", -0.04, 2.658, 7.921], ["As", 1.252, 1.333, 9.727], ["As", 0.052, 4.525, 9.725], ["Nb", 3.71, 0.423, 10.027], ["Nb", 2.499, 3.617, 10.028], ["As", 3.712, 2.256, 11.972], ["As", 2.501, 5.447, 11.982], ["Nb", 1.255, 1.348, 12.339], ["Nb", 0.052, 4.539, 12.334], ["As", 1.268, 3.185, 14.212], ["As", 0.033, -0.014, 14.206], ["Nb", 3.701, 2.273, 14.623], ["Nb", 2.499, 5.483, 14.652], ["As", 3.696, 4.066, 16.559], ["As", 2.553, 0.935, 16.679], ["Nb", 1.245, 3.197, 16.76], ["Nb", 0.106, -0.054, 16.743], ["Cl", 1.103, 4.928, 18.64]], "their_moments_muB": [-0.03, -0.03, 0.73, 0.72, -0.02, -0.02, 0.01, 0.02, 0.0, 0.0, 0.04, 0.04, -0.01, -0.01, 0.01, 0.0, -0.01, -0.02, 0.32, 0.61, 0.0]}, "notes_on_the_results": {"doubts": ["It has moments in r²SCAN, unlike the bulk in these runs. r²SCAN tends to overestimate a metal's moments, so they may be too large or spurious.", "The methods differ by over half on the largest moment, which is part of their spread.", "In r²SCAN the conductance changes by over half within 0.1 eV of the chemical potential, so a small error in the levels would move it much.", "In RPBE two starts ended in different states of the spins. "]}, "run_times": ["r²SCAN relaxation of a bulk crystal, in VASP, 2 runs (4 atoms): 49 to 277 s each on 16 vCPUs (AMD EPYC).", "r²SCAN bands of a bulk crystal, in VASP (4 atoms): 8,225 s on 32 vCPUs (AMD EPYC).", "PBEsol relaxation of a bulk crystal, in VASP, 2 runs (4 atoms): 22 to 97 s each on 16 vCPUs (AMD EPYC, Intel Xeon).", "PBEsol bands of a bulk crystal, in VASP (4 atoms): 2,937 s on 32 vCPUs (AMD EPYC).", "RPBE relaxation of a bulk crystal, in VASP, 2 runs (4 atoms): 27 to 112 s each on 16 vCPUs (AMD EPYC, Intel Xeon).", "RPBE bands of a bulk crystal, in VASP (4 atoms): 5,113 s on 32 vCPUs (AMD EPYC).", "PBEsol bands with spin–orbit coupling of a bulk crystal, in VASP (4 atoms): 16,429 s on 32 vCPUs (AMD EPYC).", "PBEsol relaxation of a film, in VASP, 9 runs (20 to 21 atoms): 256 to 2,655 s each on 32 vCPUs (AMD EPYC, Intel Xeon).", "r²SCAN relaxation of a film, in VASP, 4 runs (20 to 21 atoms): 1,116 to 10,960 s each on 32 vCPUs (AMD EPYC, Intel Xeon).", "r²SCAN single point of a film, in VASP, 7 runs (20 to 21 atoms): 749 to 5,060 s each on 32 vCPUs (AMD EPYC, Intel Xeon).", "r²SCAN bands of a film, in VASP, 2 runs (20 to 21 atoms): 4,974 to 13,947 s each on 32 vCPUs (AMD EPYC, Intel Xeon).", "r²SCAN single point of a bulk crystal, in VASP (4 atoms): 578 s on 16 vCPUs (AMD EPYC).", "PBEsol bands of a film, in VASP, 2 runs (20 to 21 atoms): 2,350 to 3,410 s each on 32 vCPUs (AMD EPYC).", "PBEsol single point of a film, in VASP, 3 runs (20 to 21 atoms): 750 to 1,732 s each on 32 vCPUs (AMD EPYC, Intel Xeon).", "PBEsol single point of a bulk crystal, in VASP (4 atoms): 184 s on 16 vCPUs (AMD EPYC).", "RPBE bands of a film, in VASP, 2 runs (20 to 21 atoms): 2,431 to 5,844 s each on 32 vCPUs (AMD EPYC, Intel Xeon).", "RPBE single point of a film, in VASP, 3 runs (20 to 21 atoms): 1,081 to 2,599 s each on 32 vCPUs (AMD EPYC).", "RPBE single point of a bulk crystal, in VASP (4 atoms): 265 s on 16 vCPUs (AMD EPYC).", "PBEsol relaxation of a film, in VASP, which ended unfinished (21 atoms): 3,429 s on 32 vCPUs (AMD EPYC).", "r²SCAN relaxation of a molecule, in VASP, 2 runs (2 atoms): 20 to 36 s each on 16 vCPUs (Intel Xeon).", "r²SCAN single point of a molecule, in VASP (2 atoms): 18 s on 16 vCPUs (AMD EPYC).", "PBEsol relaxation of a molecule, in VASP, 2 runs (2 atoms): 10 to 11 s each on 16 vCPUs (Intel Xeon).", "PBEsol single point of a molecule, in VASP (2 atoms): 6 s on 16 vCPUs (Intel Xeon).", "RPBE relaxation of a molecule, in VASP, 2 runs (2 atoms): 8 to 14 s each on 16 vCPUs (AMD EPYC).", "RPBE single point of a molecule, in VASP (2 atoms): 9 s on 16 vCPUs (AMD EPYC)."]}